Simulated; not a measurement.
{"formula": "LiCa2PdN", "space_group": "P4/mmm", "property": "band gap", "method": {"name": "HSE06, without phonons or spin–orbit coupling", "program": "dft", "known_error": "In our tests HSE06 closed several narrow gaps, of up to 0.3 eV, and an optical one of 0.75 eV. A zero can also be false where the real crystal has a lower symmetry."}, "notes": ["The calculation keeps the crystal's symmetry, so it could miss a gap that needs orbitals or charges to order, or atoms to pair."], "caution": "The crystal's structure or ground state is in some doubt; see the notes after the results.", "structure": {"cell": {"a": 4.833, "c": 3.917}, "sites": [["Li", "1a", 0, 0, 0], ["Ca", "2e", 0, 0.5, 0.5], ["Pd", "1c", 0.5, 0.5, 0], ["N", "1b", 0, 0, 0.5]], "relaxed_in": "r²SCAN", "starting_structure": "a calculated one from the Alexandria database"}, "values": {"band_gap_eV": 0.0}, "ground_state": {"method": "r²SCAN", "program": "dft", "energy_above_hull_meV_per_atom": 71, "band_gap_eV": 0.0, "magnetic_order": "none"}, "notes_on_the_results": {"notes": ["The valence and conduction bands overlap, by at least 0.11 eV.", "The remaining notes are on the crystal's structure and ground state.", "The ground state's bands, in r²SCAN, touch or overlap only slightly, and that functional can close a real gap."]}, "run_times": {"this_property": ["HSE06 single point with band energies (5 atoms, 224 k-points, bands at 3 k-points): 16 s on 16 vCPUs (Intel Xeon).", "HSE06 single point (5 atoms, 224 k-points): 17 s on 16 vCPUs (Intel Xeon).", "Together these used 8.8 vCPU-minutes."]}}